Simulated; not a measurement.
{"formula": "AgAl3As2Se2", "space_group": "P-4m2", "property": "point defect", "of": {"defect": "As vacancy"}, "method": {"name": "HSE06 supercell at one k-point, with the atoms held where r²SCAN left them after a search in PBEsol, and corrected for its size", "program": "VASP 6.6.1, with our DFT code for the band gap and the permittivities, and pydefect 0.10.1 for the correction", "known_error": "Seven anion vacancies' levels were 0.5 eV from measured ones on average."}, "notes": ["Charges from +3 to −3 were calculated, in a supercell of 64 atoms whose images lie 11.3 Å apart. There, at one mean-value k-point, away from Γ, VASP relaxed 19 defect structures with PBEsol, and then, with r²SCAN, the best at each charge that the defect held. A relaxation stops, often at its first step in the second functional, once it is predicted to gain under 4 meV more in the first or 8 meV in the second, and that gain is counted. One that runs out of steps may have up to 50 meV left. The size correction (after Kumagai and Oba) uses a static permittivity of 8.9 to 9.4 by axis.", "Only the nearest neighbours are listed, so longer bonds may be left out.", "The remaining notes are on the crystal's structure and ground state.", "r²SCAN puts Cu's and Ag's filled d levels too high, so such a compound's gap is typically 0.6 to 1.1 eV too narrow, and can close."], "caution": "Some of these results are doubtful; see the notes after them.", "values": {"host_band_gap_eV": 2.06, "stable_charges": [1, -1, -3], "further_charges_may_be_stable": true, "transition_levels": [{"charges": "+1/-1", "above_valence_band_eV": 1.1, "below_conduction_band_eV": 0.96}, {"charges": "-1/-3", "above_valence_band_eV": 2.02, "below_conduction_band_eV": 0.04}]}, "structure": {"cell": {"a": 3.989, "c": 11.963}, "sites": [["Ag", "1a", 0, 0, 0], ["Al", "1d", 0, 0, 0.5], ["Al", "2f", 0.5, 0.5, 0.2622], ["As", "2g", 0, 0.5, 0.3806], ["Se", "2g", 0, 0.5, 0.8536]], "relaxed_in": "r²SCAN", "starting_structure": "a calculated one, made by putting other elements into a structure from the Materials Project or the Crystallography Open Database and relaxing it with the learned potential PET-OMat"}, "ground_state": {"method": "r²SCAN", "program": "our DFT code", "energy_above_hull_meV_per_atom": 18, "magnetic_order": "none"}, "notes_on_the_results": {"notes": ["VASP then ran HSE06 on five of the defect's structures and on the perfect cell, with the atoms held. Those are the states that were stable in r²SCAN or might become so, and the hybrid hasn't tested any other charge. The valence-band top is the perfect cell's highest level, moved by r²SCAN's step from its k-point to the true top, and the gap of 2.1 eV is HSE06's by our DFT code.", "As the Fermi level rises through the gap, the defect's charge goes from +1 to −1, then −3. (+1/−1) lies 1.10 eV above the valence-band top and 0.96 eV below the conduction-band bottom. It takes more than one electron at once (negative U), and there the charge 0 lies 0.26 eV higher. (−1/−3) lies 2.02 eV above the valence-band top and 0.04 eV below the conduction-band bottom. It takes more than one electron at once (negative U), and there the charge −2 lies 0.13 eV higher.", "Counting from the valence-band top, the study from r²SCAN's energies, in the same gap, has (+1/−1) at 1.11 eV; (−1/−3) at 2.01 eV.", "At a charge of +1, its 4 nearest Al (at first 2.45 Å away) move by up to 0.7 Å outwards and 0.3 Å inwards. At a charge of −1, its 4 nearest Al (at first 2.45 Å away) move about 0.35 Å inwards. At a charge of −3, one Al atom nearby moves 1.4 Å towards the site, and then has 3 Al at 2.59 to 2.64 Å and 3 As at 2.88 to 3.02 Å.", "That near the conduction-band bottom, and at so high a charge, (−1/−3) may not lie in the gap at all, given the error of the correction for the cell's size.", "The study in r²SCAN has these doubts, which the hybrid hasn't tested. With the Fermi level at the valence-band top, Se on As's site and a distant vacancy of Se together cost 2.1 eV less, so there this vacancy may turn into such a pair."]}, "run_times": {"this_property": ["Our DFT code, r²SCAN single point (8 atoms, 50 k-points): 8 s on 4 vCPUs (AMD EPYC).", "Our DFT code, HSE06 single point with band energies (8 atoms, 50 k-points, bands at 2 k-points): 29 s on 16 vCPUs (AMD EPYC).", "Our DFT code, r²SCAN single point with band energies (8 atoms, 150 k-points, bands at 4 k-points): 11 s on 4 vCPUs (AMD EPYC).", "Our DFT code, r²SCAN DFPT Γ-point phonons, permittivity and Born charges with their ground state (8 atoms, 100 k-points, further k-points of its own for the field's response): 30 s on 16 vCPUs (AMD EPYC).", "pydefect, finite-size charge corrections, 24 runs: 2 to 4 s each on 4 vCPUs (AMD EPYC), summing to 69 s.", "Its runs, timed or not, include those on the perfect crystal, and the semilocal search for the defect's structures."]}}